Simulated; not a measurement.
{"formula": "La2YAl3", "space_group": "Cmmm", "property": "plasma frequency and Fermi velocity", "method": {"name": "r²SCAN", "program": "The DFT code and BoltzTraP2 26.3.1", "known_error": "In our tests on 28 metals, its plasma frequencies missed the measured ones by 13% in the median and were mostly too high, most of all in the magnets Fe and FeSn, at 1.7 and 2.6 times the measured."}, "notes": ["BoltzTraP2 interpolated the bands from 793 irreducible k-points. The sums over the Fermi surface are at 300 K, without spin–orbit coupling. The plasma frequency is Drude's, unscreened. All electrons are taken to have one mean free path λ, which isn't calculated. Correlations that make electrons heavier are left out."], "values": {"plasma_frequency_eV": 3.13, "rms_fermi_velocity_1e5_m_per_s": 5.41, "resistivity_times_mean_free_path_1e-16_ohm_m2": 29.5, "lowest_plasma_frequency_eV": 2.88, "highest_plasma_frequency_eV": 3.3, "resistivity_times_mean_free_path_along_best_axis_1e-16_ohm_m2": 26.7, "resistivity_times_mean_free_path_along_worst_axis_1e-16_ohm_m2": 35.0}, "structure": {"cell": {"a": 5.293, "b": 15.922, "c": 7.472}, "sites": [["La", "2a", 0, 0, 0], ["La", "2d", 0, 0, 0.5], ["La", "4i", 0, 0.3385, 0], ["Y", "4j", 0, 0.3329, 0.5], ["Al", "4l", 0, 0.5, 0.267], ["Al", "8n", 0, 0.1719, 0.2659]], "relaxed_in": "r²SCAN", "starting_structure": "a calculated one from the Alexandria database"}, "ground_state": {"method": "r²SCAN", "program": "dft", "energy_above_hull_meV_per_atom": 73, "magnetic_order": "none"}, "notes_on_the_results": {"notes": ["The plasma frequency is 3.30 eV along a, 3.19 along b and 2.88 along c, with a root mean square of 3.13. On their own k-mesh, these sums have 0.34 states per eV and atom at the Fermi level.", "The resistivity times λ is 26.7 × 10⁻¹⁶ Ω m² along a, 28.0 along b and 35.0 along c, with a harmonic mean of 29.5."]}, "run_times": {"this_property": ["r²SCAN single point with band energies, 7 runs (12 atoms, 144 k-points): from 10 s (bands at 50 k-points) to 32 s (bands at 793 k-points) on 16 vCPUs (AMD EPYC), summing to 2.2 min.", "BoltzTraP2, band interpolation and Boltzmann transport, 4 runs (12 atoms, 6 bands): from 3 s (50 irreducible k-points) to 6 s (793 irreducible k-points) on 4 vCPUs (Intel Xeon), summing to 16 s.", "Together these used 37 vCPU-minutes."]}}